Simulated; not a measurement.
{"formula": "Sr2PbTiO6", "space_group": "P2_1/c", "property": "refractive index and optical absorption", "method": {"name": "r²SCAN by independent particles, moved to HSE06's gap, without excitons, local fields, phonons or spin–orbit coupling", "program": "dft", "known_error": "In our tests on 54 crystals with direct gaps over 1.2 eV, it missed the refractive index measured below the gap by 3% on average, while Abbe numbers were about a quarter too high, and absorption near the edge was often only half the measured."}, "notes": ["If p, d or f levels of Pb form a band edge, spin–orbit coupling mixes them, which can brighten a weak or forbidden transition, though not one that parity forbids.", "The onsets share the error of HSE06's gap. In our tests on 25 oxides of early transition metals to which it gave 2 to 4 eV, HSE06 missed the measured gap, mostly an edge of absorption, by 0.4 eV on average, and was usually too wide.", "The remaining notes are on the crystal's structure and ground state.", "The gap in r²SCAN is typically 20 to 30% too narrow, by our tests."], "values": {"refractive_index_at_long_wavelengths": 2.17, "electronic_permittivity": 4.73, "refractive_index_at_589_nm": 2.26, "birefringence_at_long_wavelengths": 0.009, "birefringence_at_589_nm": 0.01, "abbe_number": 17, "onset_of_direct_absorption_at_1_per_μm_eV": 3.6, "onset_above_band_gap_eV": 0.38, "onset_of_direct_absorption_at_10_per_μm_eV": 4.02, "direct_absorption_at_589_nm_per_μm": 0, "efficiency_of_an_ideal_solar_cell_0.5_μm_thick_by_direct_absorption_percent": 0.9}, "structure": {"cell": {"a": 5.717, "b": 5.737, "c": 9.888, "beta": 125.14}, "sites": [["Sr", "4e", 0.2563, 0.0298, 0.7503], ["Pb", "2a", 0, 0, 0], ["Ti", "2d", 0.5, 0, 0.5], ["O", "4e", 0.1936, 0.0147, 0.2623], ["O", "4e", 0.2639, 0.7049, 0.0353], ["O", "4e", 0.3337, 0.2277, 0.0372]], "relaxed_in": "r²SCAN", "starting_structure": "a calculated one from the Alexandria database"}, "ground_state": {"method": "r²SCAN", "program": "dft", "energy_above_hull_meV_per_atom": 33, "magnetic_order": "none"}, "notes_on_the_results": {"notes": ["Every transition is moved up by 1.00 eV, which makes the least direct gap 3.42 eV, as in HSE06. The band gap in HSE06 is 3.22 eV, and without phonons nothing is absorbed between the two.", "The transition across r²SCAN's least direct gap, at Γ, is forbidden or nearly so: its Kane energy 2|p|²/m is under 0.01 eV. The first transition at that point whose mean Kane energy is 1 eV or more lies 0.53 eV higher.", "The polarisations' onsets lie close together: their spread, from where one reaches 1 per μm to where all do, is 0.01 eV.", "Up to 10 eV, the mean ε₂, smoothed by 0.1 eV, has peaks of 5.9 at 5.2 eV and 4.4 at 7.7 eV."]}, "run_times": {"this_property": ["HSE06 single point with band energies (20 atoms, 36 k-points, bands at 9 k-points): 24 s on 16 vCPUs (AMD EPYC).", "r²SCAN single point with independent-particle optics (20 atoms, 72 k-points, 36-point k-mesh for the optics, 171 bands, k·p interpolation between the k-points): 43 s on 4 vCPUs (AMD EPYC).", "r²SCAN single point with independent-particle optics (20 atoms, 72 k-points, 1 k-point for the optics, 59 empty bands): 18 s on 4 vCPUs (AMD EPYC).", "Together these used 10 vCPU-minutes."]}}